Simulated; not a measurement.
{"formula": "YBi2O4Br", "space_group": "P4/mmm", "property": "refractive index and optical absorption", "method": {"name": "r²SCAN by independent particles, moved to HSE06's gap, without excitons, local fields, phonons or spin–orbit coupling", "program": "dft", "known_error": "In our tests on 54 crystals with direct gaps over 1.2 eV, it missed the refractive index measured below the gap by 3% on average, while Abbe numbers were about a quarter too high, and absorption near the edge was often only half the measured."}, "notes": ["If p, d or f levels of Bi form a band edge, spin–orbit coupling mixes them, which can brighten a weak or forbidden transition, though not one that parity forbids, and can shrink the spread between polarisations.", "The onsets share the error of HSE06's gap. In our tests on 56 compounds of Tl, Pb or Bi, HSE06 without spin–orbit coupling missed the measured gap by 0.5 eV on average, and was usually too wide.", "The remaining notes are on the crystal's structure and ground state.", "The gap in r²SCAN is typically 20 to 30% too narrow, by our tests.", "With spin–orbit coupling a gap in r²SCAN is usually too narrow, so it needn't be nearer the real one than the gap without."], "caution": "Some of these results are doubtful; see the notes after them.", "structure": {"cell": {"a": 3.879, "c": 9.26}, "sites": [["Y", "1a", 0, 0, 0], ["Bi", "2h", 0.5, 0.5, 0.2679], ["O", "4i", 0, 0.5, 0.1488], ["Br", "1b", 0, 0, 0.5]], "relaxed_in": "r²SCAN", "starting_structure": "a measured one from the Crystallography Open Database"}, "values": {"refractive_index_at_long_wavelengths": 2.27, "electronic_permittivity": 5.15, "refractive_index_at_589_nm": 2.36, "refractive_index_at_589_nm_by_polarisation": {"across c": 2.4, "along c": 2.3}, "birefringence_at_long_wavelengths": 0.095, "birefringence_at_589_nm": 0.1, "abbe_number": null, "onset_of_direct_absorption_at_1_per_μm_eV": 3.08, "onset_above_band_gap_eV": 0.78, "onset_of_direct_absorption_at_10_per_μm_eV": 4.31, "direct_absorption_at_589_nm_per_μm": 0, "efficiency_of_an_ideal_solar_cell_0.5_μm_thick_by_direct_absorption_percent": 3.1}, "ground_state": {"method": "r²SCAN", "program": "dft", "energy_above_hull_meV_per_atom": 0, "magnetic_order": "none"}, "notes_on_the_results": {"notes": ["Every transition is moved up by 0.61 eV, which makes the least direct gap 2.86 eV, as in HSE06. The band gap in HSE06 is 2.29 eV, and without phonons nothing is absorbed between the two.", "The transition across r²SCAN's least direct gap, at Γ, is weak: its Kane energy 2|p|²/m is 0.91 eV, as a mean over polarisations (0.00 across c and 2.7 along c). The first transition at that point whose mean Kane energy is 1 eV or more lies 0.52 eV higher.", "Some polarisation reaches 1 per μm at 2.89 eV, and at 3.55 eV all of them do, a spread of 0.66 eV. By axis, it is first reached at 3.55 eV across c and 2.89 eV along c.", "Up to 10 eV, the mean ε₂, smoothed, has a peak of 11 at 6.8 eV.", "The mean index rises by 0.0776 from 656 to 486 nm, for an Abbe number of 17.6, which doesn't count, since with phonons the crystal would absorb some of that light across its indirect gap.", "Sunlight (AM1.5G) offers 9.0 mA/cm² above the band gap of 2.29 eV, of which a film 500 nm thick on a mirror, with no reflection at its front, absorbs 1.7 by direct transitions. With only the radiative loss of a perfect absorber with that gap, a film's efficiency would be 3.1%. With so indirect a gap a real film also absorbs with a phonon's help, as silicon does, and could be far more efficient.", "Spin–orbit coupling, which is left out, narrows the least direct gap by 0.21 eV, and may move the onsets by as much."]}, "run_times": {"this_property": ["HSE06 single point with band energies (8 atoms, 72 k-points, bands at 3 k-points): 13 s on 16 vCPUs (AMD EPYC).", "r²SCAN single point with independent-particle optics, 2 runs (8 atoms, 147 k-points): 7 s (1 k-point for the optics, 18 empty bands) and 72 s (34 empty bands) on 4 vCPUs (AMD EPYC).", "Together these used 8.7 vCPU-minutes."]}}